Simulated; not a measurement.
{"material": "Hf0.5Zr0.5O2 with Sb on 18.8% of the cation sites and compensating vacancies on 4.69% of the O sites, stress-free", "series": ["Hf0.5Zr0.5O2 with 6 X on cation sites and 3 anion vacancies, in a cell of 32 formula units, stress-free: the element X changes", "Hf0.5Zr0.5O2 with 2n Sb on cation sites and n anion vacancies, in a cell of 32 formula units, stress-free: the number n changes", "Fluorite oxides with 6 Sb on cation sites and 3 anion vacancies, in a cell of 32 formula units, stress-free: the host changes"], "method": "Plane-wave PAW DFT in our DFT code, with static nuclei, in a neutral periodic cell of 32 formula units, Hf13Zr13Sb6O61. Structures were searched with the learned potential PET-MAD, which also proposed the steps, and relaxed on r²SCAN+rVV10's forces at the k-point (¼, ¼, ¼). Values in r²SCAN, PBEsol and LDA are each relaxed again in that functional, on its own lattice, and HSE06's are single points on the r²SCAN+rVV10 structures. Energies, gaps and charges are taken on four k-points that include Γ, after a search for lower electronic states, which also tries spin in the main method, and in the others if the gap is narrow. A gap is between the last filled and the first empty level there, a defect's included. The smooth cutoff is centred at 570 eV, or 510 eV in HSE06. The cell's edges are free and its angles held, but for the monoclinic phase's own. The polar phase's long axis is a, its polar and spacer layers alternate along b, and its polar axis is c. Space groups are those of the pure oxides. Each phase was tested for a plateau by relaxing its atoms further, towards 0.001 eV/Å, and then its cell if they moved, and any fall of over 0.5 meV per formula unit was kept. The cations are in one fixed quasi-random arrangement. Coordinations are Hoppe's effective ones, with their weighted bond lengths. PET-MAD tried each compensating vacancy or guest anion on each site in turn, separately in each stress-free phase. With several such vacancies that reaches only a few of their arrangements, so a phase's lowest one may lie several to tens of meV per formula unit under the one that is given. The search for the tetragonal phase leans against forms in which Hf and Zr lose their eighth bond, and of two searches for a sevenfold phase, one that keeps it whole is preferred to one that half collapses. Two cells' levels are lined up by the mean electrostatic potential at their O atoms. There is no vibrational, surface or interface energy.", "known_errors": ["The checks against measurements give mean differences, for r²SCAN+rVV10 unless another method is named. Our marks were set beforehand. A value's is in brackets, and changes between compositions or stresses have to be within 50% of their size, with 80% going the right way.", "The polar phase's lattice constants, against measured ones of HfO2 with Ce, Y or Zr and of ZrO2: 0.6% off on 16 values (mark 1%). This met our marks.", "The HSE06 gap, against a film of Hf0.5Zr0.5O2: 6% too high on 1 value (mark 10%). This met our marks.", "The tetragonal phase's energy over the monoclinic's at 0 K, against the heats of that change in hot HfO2 and ZrO2: 28% too high on 2 values (mark 30%); the change is 98% off. This missed our marks.", "Whether the dopants with which one lab found a high remanent polarisation (Y, La, Sr, Ba, Nd, Sm and Er) favour polar over monoclinic HfO2, at 6.25%, more than those with a low one (Al, Ga, In, Mg, Co and Ni): 42 of 42 pairs go the right way. This met our marks. The order within either group wasn't tested.", "Which way HfO2's phases move with more Y, Sr, Ba, Mg or Ce, against experiment: 5 of 6 go the right way. This met our marks. The wrong one is Mg's.", "Other dopants weren't checked, nor the effects of vacancies or strain.", "VASP's r²SCAN+rVV10 differs by 6% on 23 energies (of 36 meV per formula unit on average).", "In undoped crystals, on 33 energies (of 47 meV per formula unit on average), the differences from the RPA are 6% for r²SCAN+rVV10, 33% for r²SCAN, 13% for PBEsol, 35% for LDA and 50% for HSE06.", "A doped cell's stress-free phases are searched twice, the second time harder. So a lower form may remain.", "Another quasi-random arrangement of the dopants changed 84 energies between phases by 24% on average, and 28 meV per formula unit at most."], "doubts": ["Some of these results are doubtful; see the notes after them."], "energy_over_the_polar_phase_meV_per_formula_unit": {"monoclinic (P2₁/c)": {"r²SCAN+rVV10": 4.3, "r²SCAN": -10.9, "PBEsol": -7.7, "LDA": 3.2, "HSE06": -23.3, "methods_agree_on_the_sign": "no"}, "antipolar orthorhombic (Pbca)": {"r²SCAN+rVV10": 13.1, "r²SCAN": 18.5, "PBEsol": 12.5, "LDA": 7.8, "HSE06": 24.1, "methods_agree_on_the_sign": "yes"}, "tetragonal (P4₂/nmc)": {"r²SCAN+rVV10": -7.8, "PBEsol": -10.7, "LDA": -21.3, "HSE06": -5.0, "methods_agree_on_the_sign": "yes among these, but there is no value in r²SCAN"}}, "lowest_of_these": {"r²SCAN+rVV10": "tetragonal", "PBEsol": "tetragonal", "LDA": "tetragonal", "HSE06": "monoclinic", "note": "In r²SCAN+rVV10 a cell that isn't counted as its phase lies lower still: the Pbcn start's end."}, "r²SCAN+rVV10_over_the_polar_phase_in_two_other_quasi_random_arrangements_searched_once_meV_per_formula_unit": [{"monoclinic": -12.4, "antipolar": 30.2, "tetragonal": -11.3, "Pbcn": 39.9}, {"monoclinic": -37.2, "antipolar": 14.1, "tetragonal": -35.3, "Pbcn": 71.7}], "changes": {"from": "Hf0.5Zr0.5O2, stress-free", "the monoclinic (P2₁/c) phase's energy over the polar phase's, in meV per formula unit": {"r²SCAN+rVV10": 43.2, "r²SCAN": 44.8, "PBEsol": 48.7, "LDA": 47.4, "HSE06": 42.3, "methods_agree_on_the_sign": "yes"}, "the antipolar orthorhombic (Pbca) phase's energy over the polar phase's, in meV per formula unit": {"r²SCAN+rVV10": 29.9, "r²SCAN": 31.5, "PBEsol": 26.5, "LDA": 23.7, "HSE06": 34.6, "methods_agree_on_the_sign": "yes"}, "the tetragonal (P4₂/nmc) phase's energy over the polar phase's, in meV per formula unit": {"r²SCAN+rVV10": -61.7, "PBEsol": -61.2, "LDA": -60.5, "HSE06": -59.2, "methods_agree_on_the_sign": "yes among these, but there is no value in r²SCAN"}, "the polar phase's gap, in eV": {"r²SCAN+rVV10": -1.83, "r²SCAN": -1.76, "PBEsol": -1.69, "LDA": -1.76, "HSE06": -2.28, "methods_agree_on_the_sign": "yes"}, "the polar phase's last filled and first empty levels, in eV": {"HSE06": [1.7, -0.58]}}, "phases": {"polar orthorhombic (Pca2₁)": {"search": "PET-MAD relaxed 323 starts, of which 197 kept this phase, and r²SCAN+rVV10 refined 15.", "r²SCAN+rVV10": {"a_b_c_A": [5.325, 5.084, 5.121], "volume_per_cation_site_A3": 34.66, "by_element": {"Sb": {"coordination": 4.3, "bond_A": 2.119, "bader_charge_e": 1.99}, "Hf": {"coordination": 6.5, "bond_A": 2.125, "bader_charge_e": 2.73}, "Zr": {"coordination": 6.3, "bond_A": 2.132, "bader_charge_e": 2.68}, "O": {"coordination": 3.2, "bond_A": 2.128, "bader_charge_e": -1.35}}, "mean_anion_shifts_from_fluorite_A": {"tetragonal_along_a": 0.369, "polar_along_c": 0.238, "antipolar_along_c": 0.289}, "rms_shift_from_the_pure_phase_A": 0.19}, "r²SCAN": {"a_b_c_A": [5.348, 5.098, 5.139]}, "PBEsol": {"a_b_c_A": [5.316, 5.08, 5.116]}, "LDA": {"a_b_c_A": [5.264, 5.04, 5.072]}, "gap_eV": {"r²SCAN+rVV10": 2.75, "r²SCAN": 2.82, "PBEsol": 2.34, "LDA": 2.29, "HSE06": 3.44}, "lowest_sites_found": [{"what": "anion vacancy", "bonded_sites": ["Sb", "Sb", "Zr"], "nearest_dopant_A": 2.0, "nearest_vacancy_A": 5.3}, {"what": "anion vacancy", "bonded_sites": ["Hf", "Sb", "Sb", "Zr"], "nearest_dopant_A": 2.1, "nearest_vacancy_A": 5.4}, {"what": "anion vacancy", "bonded_sites": ["Hf", "Sb", "Zr"], "nearest_dopant_A": 2.0, "nearest_vacancy_A": 5.3}]}, "monoclinic (P2₁/c)": {"search": "PET-MAD relaxed 227 starts, of which 218 kept this phase, and r²SCAN+rVV10 refined 14.", "r²SCAN+rVV10": {"a_b_c_A": [5.394, 5.198, 5.168], "angles_deg": [90.0, 90.0, 98.2], "volume_per_cation_site_A3": 35.86, "by_element": {"Sb": {"coordination": 4.0, "bond_A": 2.09, "bader_charge_e": 1.99}, "Hf": {"coordination": 6.4, "bond_A": 2.116, "bader_charge_e": 2.71}, "Zr": {"coordination": 6.5, "bond_A": 2.141, "bader_charge_e": 2.69}, "O": {"coordination": 3.2, "bond_A": 2.126, "bader_charge_e": -1.35}}}, "r²SCAN": {"a_b_c_A": [5.416, 5.219, 5.176], "angles_deg": [90.0, 90.0, 98.3]}, "PBEsol": {"a_b_c_A": [5.385, 5.195, 5.173], "angles_deg": [90.0, 90.0, 98.6]}, "LDA": {"a_b_c_A": [5.333, 5.148, 5.137], "angles_deg": [90.0, 90.0, 98.6]}, "gap_eV": {"r²SCAN+rVV10": 2.14, "r²SCAN": 2.28, "PBEsol": 1.83, "LDA": 1.73, "HSE06": 2.81}, "last_filled_and_first_empty_levels'_shifts_from_the_polar_phase_eV": {"HSE06": [0.23, -0.4]}, "lowest_sites_found": [{"what": "anion vacancy", "bonded_sites": ["Hf", "Sb", "Sb"], "nearest_dopant_A": 2.0, "nearest_vacancy_A": 3.0}, {"what": "anion vacancy", "bonded_sites": ["Hf", "Hf", "Sb", "Sb"], "nearest_dopant_A": 2.2, "nearest_vacancy_A": 2.7}, {"what": "anion vacancy", "bonded_sites": ["Hf", "Sb", "Sb", "Zr"], "nearest_dopant_A": 2.2, "nearest_vacancy_A": 2.7}]}, "antipolar orthorhombic (Pbca)": {"search": "PET-MAD relaxed 307 starts, of which 261 kept this phase, and r²SCAN+rVV10 refined 15.", "r²SCAN+rVV10": {"a_b_c_A": [5.306, 5.052, 5.12], "volume_per_cation_site_A3": 34.31, "by_element": {"Sb": {"coordination": 4.5, "bond_A": 2.13, "bader_charge_e": 1.99}, "Hf": {"coordination": 6.6, "bond_A": 2.132, "bader_charge_e": 2.72}, "Zr": {"coordination": 6.5, "bond_A": 2.144, "bader_charge_e": 2.68}, "O": {"coordination": 3.3, "bond_A": 2.133, "bader_charge_e": -1.35}}}, "r²SCAN": {"a_b_c_A": [5.316, 5.075, 5.143]}, "PBEsol": {"a_b_c_A": [5.294, 5.049, 5.123]}, "LDA": {"a_b_c_A": [5.257, 5.001, 5.068]}, "gap_eV": {"r²SCAN+rVV10": 2.25, "r²SCAN": 2.4, "PBEsol": 1.95, "LDA": 1.8, "HSE06": 2.95}, "last_filled_and_first_empty_levels'_shifts_from_the_polar_phase_eV": {"HSE06": [0.37, -0.12]}, "lowest_sites_found": [{"what": "anion vacancy", "bonded_sites": ["Sb", "Sb", "Zr"], "nearest_dopant_A": 2.0, "nearest_vacancy_A": 2.7}, {"what": "anion vacancy", "bonded_sites": ["Hf", "Sb", "Sb"], "nearest_dopant_A": 2.0, "nearest_vacancy_A": 2.7}, {"what": "anion vacancy", "bonded_sites": ["Hf", "Sb", "Zr"], "nearest_dopant_A": 2.0, "nearest_vacancy_A": 2.7}]}, "tetragonal (P4₂/nmc)": {"search": "PET-MAD relaxed 283 starts, of which 252 kept this phase, and r²SCAN+rVV10 refined 17.", "r²SCAN+rVV10": {"a_b_c_A": [5.176, 5.13, 5.163], "volume_per_cation_site_A3": 34.28, "by_element": {"Sb": {"coordination": 4.3, "bond_A": 2.122, "bader_charge_e": 2.02}, "Hf": {"coordination": 6.5, "bond_A": 2.128, "bader_charge_e": 2.73}, "Zr": {"coordination": 6.4, "bond_A": 2.144, "bader_charge_e": 2.69}, "O": {"coordination": 3.2, "bond_A": 2.136, "bader_charge_e": -1.35}}, "rms_shift_from_the_pure_phase_A": 0.38, "share_of_Hf_and_Zr_with_eight_bonds_of_those_that_vacancies_allow": 0.62}, "PBEsol": {"a_b_c_A": [5.163, 5.123, 5.153]}, "LDA": {"a_b_c_A": [5.111, 5.08, 5.105]}, "gap_eV": {"r²SCAN+rVV10": 3.0, "PBEsol": 2.65, "LDA": 2.54, "HSE06": 3.82}, "last_filled_and_first_empty_levels'_shifts_from_the_polar_phase_eV": {"HSE06": [-0.04, 0.34]}, "lowest_sites_found": [{"what": "anion vacancy", "bonded_sites": ["Hf", "Sb", "Zr", "Zr"], "nearest_dopant_A": 2.1, "nearest_vacancy_A": 6.6}, {"what": "anion vacancy", "bonded_sites": ["Hf", "Sb", "Sb", "Zr"], "nearest_dopant_A": 2.1, "nearest_vacancy_A": 3.3}, {"what": "anion vacancy", "bonded_sites": ["Hf", "Hf", "Sb", "Zr"], "nearest_dopant_A": 2.1, "nearest_vacancy_A": 3.3}]}, "non-polar orthorhombic (Pbcn)": {"search": "PET-MAD relaxed 491 starts, of which 121 kept this phase, and r²SCAN+rVV10 refined 11.", "not_found": "In r²SCAN+rVV10 it relaxed to a structure nearer to the tetragonal phase. It ended 0.42 Å rms from the pure tetragonal phase, with 6 atoms over 0.7 Å from its sites, and 21% of the way to the polar phase. That end lies at -13.8 meV per formula unit from the polar phase."}}, "r²SCAN+rVV10_structure_of_the_polar_phase": {"cell_A": [[10.65, 0.0, 0.0], [0.0, 10.167, 0.0], [0.0, 0.0, 10.242]], "fractional_positions": {"Sb": "0.0164 0.9898 0.0061; 0.2295 0.5071 0.2549; 0.4819 0.2614 0.2604; 0.5249 0.5041 0.5264; 0.4827 0.7510 0.7443; 0.7262 0.5112 0.2598", "Hf": "0.0143 0.0080 0.4980; 0.9805 0.2381 0.7524; 0.0185 0.5065 0.5016; 0.9862 0.7429 0.2508; 0.2654 0.2346 0.5019; 0.2647 0.7502 0.4884; 0.4809 0.2375 0.7486; 0.5169 0.5126 0.9902; 0.4868 0.7421 0.2445; 0.7316 0.0075 0.7447; 0.7573 0.2370 0.9835; 0.7680 0.2391 0.5021; 0.7638 0.7464 0.9979", "Zr": "0.9965 0.2470 0.2639; 0.0082 0.5120 0.0018; 0.9883 0.7461 0.7507; 0.2402 0.0105 0.2433; 0.2340 0.0076 0.7446; 0.2626 0.2287 0.9881; 0.2239 0.4922 0.7641; 0.2695 0.7366 0.9986; 0.5142 0.0095 0.9987; 0.5152 0.0093 0.4927; 0.7335 0.0203 0.2438; 0.7462 0.5053 0.7566; 0.7712 0.7481 0.4963", "O": "0.1483 0.1729 0.1427; 0.1167 0.1364 0.3808; 0.1345 0.1395 0.6229; 0.1248 0.1546 0.8655; 0.0315 0.4212 0.1831; 0.1723 0.3940 0.4245; 0.0630 0.4023 0.6788; 0.1753 0.4072 0.9424; 0.1407 0.6452 0.1253; 0.1127 0.6343 0.3704; 0.1691 0.6236 0.6162; 0.1122 0.6416 0.8727; 0.0762 0.9065 0.1791; 0.1770 0.9019 0.4201; 0.0683 0.9054 0.6700; 0.1778 0.9080 0.9243; 0.3654 0.0864 0.1034; 0.3609 0.0964 0.3788; 0.3852 0.1085 0.6212; 0.3673 0.1053 0.8629; 0.4294 0.3351 0.4380; 0.3179 0.3423 0.6771; 0.4265 0.3402 0.9345; 0.4020 0.6240 0.1052; 0.3496 0.6258 0.3546; 0.3607 0.5969 0.8667; 0.3219 0.8419 0.1714; 0.4371 0.8386 0.4280; 0.3119 0.8444 0.6648; 0.4289 0.8435 0.9101; 0.6325 0.1409 0.1101; 0.6157 0.1560 0.3662; 0.6338 0.1464 0.6199; 0.6098 0.1448 0.8679; 0.5557 0.4283 0.1877; 0.6708 0.4073 0.4426; 0.5676 0.4089 0.6993; 0.6821 0.4117 0.9390; 0.6414 0.6495 0.1215; 0.6257 0.6492 0.3653; 0.6713 0.6199 0.6137; 0.6185 0.6472 0.8725; 0.5684 0.9109 0.1750; 0.6834 0.9179 0.4248; 0.5662 0.9174 0.6759; 0.6825 0.9113 0.9205; 0.8591 0.1801 0.1445; 0.8689 0.1056 0.3776; 0.8859 0.1069 0.6220; 0.8514 0.1174 0.8619; 0.9234 0.3468 0.4299; 0.8168 0.3399 0.6742; 0.9230 0.3488 0.9205; 0.8960 0.6365 0.1141; 0.8704 0.6136 0.3767; 0.9087 0.6132 0.6260; 0.8634 0.6115 0.8751; 0.8265 0.8666 0.1663; 0.9339 0.8452 0.4227; 0.8177 0.8445 0.6745; 0.9305 0.8392 0.9199"}}, "notes_on_the_results": {"doubts": ["The cell that is listed as the antipolar phase is strongly distorted, and lies 28% of the way to the polar phase.", "The cell that is listed as tetragonal is so only on average. It has distorted with the cell's own period, and only 62% of the Hf and Zr that could have eight bonds keep them. An undistorted tetragonal phase would lie higher.", "In r²SCAN, the tetragonal phase distorted past our own limits for counting it as that phase. It ended 0.45 Å rms from the pure tetragonal phase, with 10 atoms over 0.7 Å from its sites, and 25% of the way to the monoclinic phase."]}, "run_times": ["one phase's search with PET-MAD, and its r²SCAN+rVV10 relaxations in our DFT code, 20 runs (93 atoms): 544 to 12,766 s each on 8 vCPUs (AMD EPYC, AMD EPYC 9755, Intel Xeon).", "tighter r²SCAN+rVV10 relaxations of the phases in our DFT code, 14 runs (93 atoms): 54 to 206 s each on 8 vCPUs (AMD EPYC, AMD EPYC 9755, Intel Xeon).", "r²SCAN+rVV10 single points in our DFT code, with a search for lower electronic states and Bader charges (93 atoms): 1,347 s on 8 vCPUs (AMD EPYC).", "the phases, bands and saddle relaxed again in r²SCAN, in our DFT code, with steps from PET-MAD (93 atoms): 1,025 s on 8 vCPUs (Intel Xeon).", "tighter r²SCAN relaxations of the phases in our DFT code (93 atoms): 248 s on 8 vCPUs (Intel Xeon).", "r²SCAN single points in our DFT code, with a search for lower electronic states (93 atoms): 410 s on 8 vCPUs (AMD EPYC).", "the phases, bands and saddle relaxed again in PBEsol, in our DFT code, with steps from PET-MAD (93 atoms): 986 s on 8 vCPUs (Intel Xeon).", "tighter PBEsol relaxations of the phases in our DFT code (93 atoms): 188 s on 8 vCPUs (Intel Xeon).", "PBEsol single points in our DFT code, with a search for lower electronic states (93 atoms): 124 s on 8 vCPUs (AMD EPYC).", "the phases, bands and saddle relaxed again in LDA, in our DFT code, with steps from PET-MAD (93 atoms): 1,657 s on 8 vCPUs (Intel Xeon).", "tighter LDA relaxations of the phases in our DFT code (93 atoms): 246 s on 8 vCPUs (Intel Xeon).", "LDA single points in our DFT code, with a search for lower electronic states (93 atoms): 95 s on 8 vCPUs (AMD EPYC).", "HSE06 single points in our DFT code, with a search for lower electronic states (93 atoms): 2,796 s on 16 vCPUs (Intel Xeon).", "r²SCAN+rVV10 single points in our DFT code, with a search for lower electronic states, 2 runs (93 atoms): 178 to 528 s each on 16 vCPUs (Intel Xeon)."]}